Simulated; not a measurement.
{"formula": "FrLaHgSe3", "space_group": "Cmcm", "property": "electric field gradients and quadrupole couplings", "method": {"name": "r²SCAN+rVV10", "program": "dft", "known_error": "These runs use's own PAW data, which differ from the ground state's."}, "notes": ["The gradients are for atoms at rest. Vzz is the tensor's principal value of largest size. A coupling is the size of eQVzz/h, for the isotope's tabulated quadrupole moment Q (Stone, IAEA, INDC(NDS)-0833, 2021). A site's number counts its element's sites in the structure's order.", "Spin–orbit coupling is left out, which can move the gradients at and beside Hg. In our tests it moved some heavy elements' by next to nothing, and Bi's in Bi₂Se₃ by over half.", "We haven't compared a gradient at Fr and Hg with measurement, so the known error doesn't cover it.", "The remaining notes are on the crystal's structure and ground state.", "Nearly all the compounds of Fr from which the hull is built are copies of like elements' compounds, so a missing competing phase is likelier than usual.", "The gap in r²SCAN+rVV10 is typically 20 to 30% too narrow, by our tests.", "With spin–orbit coupling a gap in r²SCAN+rVV10 is usually too narrow, so it needn't be nearer the real one than the gap without."], "values": {"sites": {"Fr": {"Vzz_1e21_V_per_m2": 9.53, "asymmetry": 0.06}, "La": {"Vzz_1e21_V_per_m2": 4.05, "asymmetry": 0.65, "isotope": "139La", "quadrupole_coupling_size_MHz": 20.2, "highest_NQR_line_MHz": 4.13}, "Hg": {"Vzz_1e21_V_per_m2": -20.5, "asymmetry": 0.16, "Vzz_axis": "along c", "isotope": "201Hg", "quadrupole_coupling_size_MHz": 192, "highest_NQR_line_MHz": 96.4}, "Se1": {"Vzz_1e21_V_per_m2": -16.9, "asymmetry": 0.79}, "Se2": {"Vzz_1e21_V_per_m2": 28.1, "asymmetry": 0.0}}}, "structure": {"cell": {"a": 4.429, "b": 16.017, "c": 11.442}, "sites": [["Fr", "4c", 0, 0.258, 0.25], ["La", "4a", 0, 0, 0], ["Hg", "4c", 0, 0.5459, 0.25], ["Se", "4c", 0, 0.9406, 0.25], ["Se", "8f", 0, 0.3756, 0.5498]], "relaxed_in": "r²SCAN+rVV10", "starting_structure": "a guess, made by putting other elements into another crystal's structure, with its cell estimated from like compounds, by learned potentials and a fit to DFT's volumes"}, "ground_state": {"method": "r²SCAN+rVV10", "program": "dft", "energy_above_hull_meV_per_atom": 0, "magnetic_order": "none"}, "run_times": {"this_property": ["r²SCAN+rVV10 single point with electric field gradients (12 atoms, 120 k-points): 58 s on 4 vCPUs (Intel Xeon)."]}}